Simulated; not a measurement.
{"formula": "PdPtAuIn", "space_group": "Pmmm", "property": "band gap", "method": {"name": "HSE06, without phonons or spin–orbit coupling, but for the values that name the coupling", "program": "dft", "known_error": "In our tests HSE06 closed several narrow gaps, of up to 0.3 eV, and an optical one of 0.75 eV. A zero can also be false where the real crystal has a lower symmetry."}, "structure": {"cell": {"a": 3.884, "b": 4.135, "c": 4.154}, "sites": [["Pd", "1a", 0, 0, 0], ["Pt", "1g", 0, 0.5, 0.5], ["Au", "1f", 0.5, 0.5, 0], ["In", "1d", 0.5, 0, 0.5]], "relaxed_in": "r²SCAN", "starting_structure": "a calculated one from the Alexandria database"}, "values": {"band_gap_eV": 0.0, "band_gap_with_spin_orbit_eV": 0.0}, "ground_state": {"method": "r²SCAN", "program": "dft", "energy_above_hull_meV_per_atom": 0, "band_gap_eV": 0.0, "band_gap_with_spin_orbit_eV": 0.0, "magnetic_order": "none"}, "notes_on_the_results": {"notes": ["When HSE06 is made self-consistent with spin–orbit coupling, there is still no gap."]}, "run_times": {"this_property": ["HSE06 single point with band energies (4 atoms, 250 k-points, bands at 3 k-points): 60 s on 16 vCPUs (AMD EPYC).", "r²SCAN+SOC single point with band energies (4 atoms, 420 k-points, with a search for the band edges over many further k-points): 11 s on 16 vCPUs (AMD EPYC).", "HSE06+SOC single point with band energies (4 atoms, 250 k-points, bands at 3 k-points): 3.0 min on 16 vCPUs (AMD EPYC).", "Together these used 68 vCPU-minutes."]}}